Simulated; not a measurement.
{"formula": "Zn2NiIrO6", "space_group": "P2_1/c", "property": "magnetic ordering temperature, exchange couplings and magnons", "method": {"name": "r²SCAN linear response, with a classical Monte Carlo", "program": "The DFT code and UppASD 6.0.2"}, "notes": ["These values belong to the calculated collinear order, which may well not be the real one, and another order would have others.", "The spins are turned slightly, with all the electrons free to relax, and the energy is mapped on E = −Σ J e·e over pairs of unit vectors, so a positive J favours parallel spins.", "The response leaves out the U with which the crystal was relaxed.", "The model leaves out anisotropy, which can hold a collinear order against a small gain.", "The Curie–Weiss temperature is much rougher than an ordering temperature, and can have the wrong sign where couplings compete.", "A coupling's neighbours are the number of such pairs that an atom of its first site has, on average.", "An element's sites are numbered as they come in the structure.", "The values leave out spin–orbit coupling.", "The remaining notes are on the crystal's structure and ground state.", "The ground state's band edges weren't searched for again with spin–orbit coupling, so its gap with that may be too wide. The ground state's two gaps alone don't show whether spin–orbit coupling has inverted the bands.", "With spin–orbit coupling a gap in r²SCAN+U is usually too narrow, unless the bands are inverted, so it needn't be nearer the real one than the gap without.", "The magnetic orders were compared without spin–orbit coupling, which is strong on Ir, and can change which is lowest.", "r²SCAN+U can choose the wrong magnetic order, or give one to a crystal that really has none."], "caution": "Some of these results are doubtful; see the notes after them.", "values": {"neel_temperature_K": null, "mean_field_temperature_K": null, "curie_weiss_temperature_K": -417, "model_keeps_the_order": false, "magnon_bandwidth_meV": null, "mean_spins_with_what_they_induce_μB": {"Ni": 1.84, "Ir": 2.46}, "chief_couplings": [{"pair": "Ni–Ir", "distance_Å": 3.65, "neighbours": 2, "spins": "opposed", "J_meV": -15.1}, {"pair": "Ni–Ir", "distance_Å": 3.65, "neighbours": 2, "spins": "parallel", "J_meV": -8.2}, {"pair": "Ni–Ir", "distance_Å": 3.8, "neighbours": 1, "spins": "opposed", "J_meV": -12.1}, {"pair": "Ni–Ir", "distance_Å": 3.8, "neighbours": 1, "spins": "parallel", "J_meV": -8.9}, {"pair": "Ni–Ni", "distance_Å": 5.16, "neighbours": 2, "spins": "opposed", "J_meV": -1.4}, {"pair": "Ni–Ni", "distance_Å": 5.16, "neighbours": 2, "spins": "opposed", "J_meV": 0.6}, {"pair": "Ni–Ni", "distance_Å": 7.29, "neighbours": 2, "spins": "parallel", "J_meV": 2.8}, {"pair": "Ni–Ni", "distance_Å": 7.29, "neighbours": 2, "spins": "parallel", "J_meV": 1.4}, {"pair": "Ir–Ir", "distance_Å": 5.16, "neighbours": 2, "spins": "opposed", "J_meV": -11.3}, {"pair": "Ir–Ir", "distance_Å": 5.16, "neighbours": 2, "spins": "opposed", "J_meV": -7.6}, {"pair": "Ir–Ir", "distance_Å": 5.24, "neighbours": 2, "spins": "opposed", "J_meV": -8.2}, {"pair": "Ir–Ir", "distance_Å": 5.24, "neighbours": 2, "spins": "parallel", "J_meV": -5.3}]}, "structure": {"cell": {"a": 5.161, "b": 5.151, "c": 9.124, "beta": 123.65}, "sites": [["Zn", "4e", 0.2296, 0.0335, 0.7422], ["Ni", "2a", 0, 0, 0], ["Ir", "2d", 0.5, 0, 0.5], ["O", "4e", 0.1426, 0.0894, 0.2603], ["O", "4e", 0.2351, 0.6685, 0.0574], ["O", "4e", 0.418, 0.1839, 0.076]], "relaxed_in": "r²SCAN+U (U = 2.4 eV on Ni)", "starting_structure": "a calculated one from the Materials Project"}, "ground_state": {"method": "r²SCAN+U", "program": "dft", "energy_above_hull_meV_per_atom": 74, "magnetic_order": "antiferromagnetic"}, "notes_on_the_results": {"notes": ["In this calculation it is an insulator, with a gap of 0.27 eV. That is judged on a k-mesh, between whose points so narrow a gap may close. The moments on O2 (0.24 μB) and O3 (0.21 μB) count as induced, and not as spins. Induced moments are by Hirshfeld's partitioning.", "All of one atom's couplings add up to: Ni +24.5, Ir +57.8 meV. In such a sum each counts as positive where it favours this order. The model fades them out between 7 and 14 Å, and each sum is of the faded ones, though the chief couplings are given whole. Pairs that the crystal's symmetry relates have different couplings in this order, which no Heisenberg model on a rigid lattice would give. The couplings are therefore averaged, and then add up to: Ni +20.1, Ir +49.5 meV. In the model, parallel spins lie 68 meV per spin above this order, with the structure held.", "Cooled in UppASD, the model ends in a spiral or canted state, 10.0 meV per spin below this order. That gain is 36.5% of the cooled state's energy. In that state the Ni–Ir pairs at 3.65 Å that are parallel in this order have a mean cosine of −0.45, and the Ni–Ir pairs at 3.80 Å that are parallel in this order have a mean cosine of −0.77. That is for the averaged couplings. With those that were calculated, a small turn lowers this order's energy markedly, so a canted state or another order may lie lower.", "In a classical Monte Carlo (UppASD) the cooled state orders at 132 K, against 215 K in mean field. Since that state isn't the collinear order that was calculated, neither of its temperatures is given as a value. Couplings from small turns may not hold so far from the calculated order, so they suggest only that turning some spins would lower it.", "The response is on a k-mesh of 75 points, with a smearing of 0.05 eV.", "With the same couplings, quantum spins that all had one S would have mean-field and Curie–Weiss temperatures (S + 1)/S times as large as these classical ones. But the model's moments differ in size, and if the real spins do too, no such factor holds.", "For Cr, Mn, Fe and Ni, r²SCAN's couplings are usually too strong (judging by Alaei et al., arXiv:2504.15764). Classical spins order too low, which partly hides that in the temperature.", "The remaining notes are on the crystal's structure and ground state.", "The crystal has moments on Ir, which has no U, and in our tests on such compounds the gap in r²SCAN+U was typically a third of HSE06's."]}, "run_times": {"this_property": ["r²SCAN single point (40 atoms, 36 k-points, spin-polarised, light settings): 54 s on 16 vCPUs (AMD EPYC).", "r²SCAN single point with exchange couplings (40 atoms, 75 k-points, spin-polarised): 30 min on 16 vCPUs (Intel Xeon).", "UppASD, classical Heisenberg Monte Carlo temperature scan with the model's ground state (8 spins and 968 couplings per cell, supercells of some thousands of spins): 3.1 min on 2 vCPUs (AMD EPYC).", "Together these used 8.3 vCPU-hours."]}}